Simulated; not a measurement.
{"formula": "MgCd3O4", "space_group": "P-43m", "property": "point defect", "of": {"defect": "Al on Mg's site"}, "method": {"name": "r²SCAN supercell at one k-point, searched from several starting structures in PBEsol, corrected for its size, and set against HSE06's band edges", "program": "VASP 6.6.1, with our DFT code for the band edges and the permittivity, and pydefect 0.10.1 for the correction"}, "notes": ["Charges from +1 to −1 were calculated, in a supercell of 64 atoms whose images lie 9.9 Å apart. There, at one mean-value k-point, away from Γ, VASP relaxed nine defect structures with PBEsol, and then, with r²SCAN, the best at each charge that the defect held. A relaxation stops, often at its first step in the second functional, once it is predicted to gain under 4 meV more in the first or 8 meV in the second, and that gain is counted. One that runs out of steps may have up to 50 meV left. The size correction (after Kumagai and Oba) uses a static permittivity of 9.4.", "Only the nearest neighbours are listed, so longer bonds may be left out.", "The remaining notes are on the crystal's structure and ground state.", "The gap of an oxide of Zn, Cd, In or tetravalent Sn in r²SCAN is often half the real one."], "caution": "Some of these results are doubtful; see the notes after them.", "structure": {"cell": {"a": 4.938}, "sites": [["Mg", "1a", 0, 0, 0], ["Cd", "3c", 0, 0.5, 0.5], ["O", "4e", 0.2315, 0.2315, 0.2315]], "relaxed_in": "r²SCAN", "starting_structure": "a calculated one from the Alexandria database"}, "values": {"host_band_gap_eV": 1.83, "stable_charges": [1, 0], "transition_levels": [{"charges": "+1/0", "above_valence_band_eV": 1.8, "below_conduction_band_eV": 0.03, "kind": "shallow donor"}], "formation_energy_with_fermi_level_at_valence_band_top_eV": {"+1": -2.68, "0": -0.89}, "formation_energy_with_fermi_level_in_mid_gap_eV": -1.77, "growth_for_these_energies": {"favours_the_defect": "most", "chemical_potentials_from_elements_at_0_K_eV": {"Al": -4.65, "Mg": -3.43}, "in_equilibrium_with": ["the phases into which the crystal would decompose, in its place", "elemental Cd", "solid CdO from the Materials Project", "solid MgO from the Materials Project", "solid MgAl₂O₄ from the Materials Project"]}}, "ground_state": {"method": "r²SCAN", "program": "our DFT code", "energy_above_hull_meV_per_atom": 110, "magnetic_order": "none"}, "notes_on_the_results": {"notes": ["Its formation energy is below zero at every Fermi level, so either the crystal takes up this defect in bulk, or a competing phase that would limit it isn't listed.", "Aligned by the mean electrostatic potential, HSE06's valence-band top lies 0.70 eV below r²SCAN's, and its conduction-band bottom 0.27 eV above r²SCAN's, whose gap is 0.85 eV with the supercell's settings. Unless it is said below, a deep level stays put while those edges move, so its depth changes by that edge's shift.", "The level (+1/0) is shallow: no deeper state of its electron was found by a search that began in PBEsol, and a hydrogen-like model with a calculated band mass of 0.19 free-electron masses binds it by roughly 0.029 eV.", "At a charge of +1, it has 4 O at 1.79 Å, where Mg had 4 O at 1.98 Å.", "These energies put the crystal 110 meV per atom above its competing phases of other formulas, so it is taken as level with them, which narrows the chemical potentials' range or fixes them.", "At a charge of −1 the extra electrons spread widely from each of the search's usual starting structures that settled in PBEsol, whose conduction band lies too low. So three distorted starting structures were relaxed again at a k-point where that band lies 1.30 eV higher. None gave a settled structure with those electrons localised in the gap. A DX centre isn't ruled out.", "O₂ is taken as no richer than at 1000 K and 1 bar, and all else is at 0 K. No growth is in equilibrium with so unstable a crystal. Its own atoms' chemical potentials are on average 0.11 eV higher than those that are used, and one element's may be many times that, which would shift the formation energies, but not the levels.", "The remaining notes are on the crystal's structure and ground state.", "Another structure of this formula, one built by analogy with a form of CaCd₃O₄, in space group Cmmm, lies 49 meV per atom below the crystal."], "on_the_method": {"known_error": "Twenty donors' levels were 0.15 eV from measured ones on average, but the seven deeper than 0.1 eV were 0.4 off and the worst 1.4; formation energies were 0.5 eV off for Schottky and Frenkel pairs, nearly all in halides, and a like calculation of neutral oxygen vacancies was 0.8 eV off."}}, "run_times": {"this_property": ["Our DFT code, r²SCAN single point (8 atoms, 5×5×5 k-mesh): 4 s on 4 vCPUs (AMD EPYC 9R45).", "Our DFT code, HSE06 single point (8 atoms, 128 k-points): 15 s on 16 vCPUs (AMD EPYC).", "Our DFT code, HSE06 single point with band energies (8 atoms, 128 k-points, bands at 1 k-point): 24 s on 16 vCPUs (AMD EPYC).", "Our DFT code, r²SCAN single point with band energies (8 atoms, 256 k-points, bands at 4 k-points): 8 s on 4 vCPUs (AMD EPYC).", "Our DFT code, r²SCAN DFPT Γ-point phonons, permittivity and Born charges with their ground state (8 atoms, 256 k-points, further k-points of its own for the field's response): 47 s on 16 vCPUs (AMD EPYC).", "pydefect, finite-size charge corrections, 8 runs: 2 s each on 4 vCPUs, summing to 16 s.", "Its runs, timed or not, include those on the perfect crystal, and any on an element, but not those behind its hull of competing phases."]}}